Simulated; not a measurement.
{"formula": "YMg2", "space_group": "P6_3/mmc", "property": "optical response and colour of a metal", "method": {"name": "r²SCAN", "program": "dft", "known_error": "In our tests on 21 metals, its reflectance near 633 nm missed the measured one by 4 percentage points in the median, but by 19 to 28 in copper, TiN and AuAl₂, and in an earlier test by 38 in VN."}, "notes": ["The spectrum is that of independent particles, without local fields or spin–orbit coupling. The free electrons' damping isn't calculated, but taken as 0.1 eV. The transitions between bands are smeared by 0.1 eV, and their lifetimes, which would smooth peaks and dips, are left out.", "A reflectance is a flat surface's at normal incidence, and the colour is that of its mirror reflection in daylight. They and ε are means over polarisations. The film is free-standing and has that mean ε, and the sunlight is AM1.5G. The sphere is far smaller than the wavelength, and a value for a range is a mean over photon energy. The dip is the lowest clear local minimum from 390 to 750 nm, and its place is only rough.", "The lowest plasmon is taken as the first energy at which ε₁ rises through zero with an ε₂ under 2, or under 5 if that zero is sharp. The strongest peak of energy loss can lie far higher. Over 8 eV ε₁ often grazes zero, so the plasmon can be many eV wide, and another zero could have counted. Its energy hasn't been tested against measurement."], "structure": {"cell": {"a": 6.051, "c": 9.866}, "sites": [["Y", "4f", "1/3", "2/3", 0.0652], ["Mg", "2a", 0, 0, 0], ["Mg", "6h", 0.8291, 0.6582, 0.25]], "relaxed_in": "r²SCAN", "starting_structure": "a measured one from the Crystallography Open Database"}, "values": {"unscreened_plasma_energy_of_free_electrons_eV": 3.25, "least_unscreened_plasma_energy_over_polarisations_eV": 3.05, "polarisation_of_plasmon_and_onset": "none, as they are those of the mean ε", "lowest_plasmon_eV": 11.32, "interband_onset_eV": null, "reflectance_percent": {"450 nm": 54, "550 nm": 46, "633 nm": 49, "650 nm": 52}, "permittivity_at_633_nm": {"ε1": -3.1, "ε2": 9.1}, "dip_in_reflectance": {"wavelength_nm": 570, "reflectance_percent": 45}, "interband_ε2": {"0.5 eV": 117, "0.75 eV": 53, "1 eV": 32, "1.25 eV": 16, "1.5 eV": 9.4, "2 eV": 9.2, "3 eV": 9.7, "5 eV": 6.2}, "plasmonic_quality_−ε1/ε2_at_633_nm": 0.34, "colour_CIELAB": {"L*": 74, "a*": 3, "b*": -6, "C*": 7}, "sunlight_absorbed_by_an_opaque_piece_percent": 35, "daylight_through_a_10_nm_film_percent": 37, "width_of_hyperbolic_range_eV": 0.0, "absorption_of_a_small_sphere_in_water_um2_per_um3": {"400 to 700 nm": 24, "700 to 1350 nm": 6.5}, "mean_interband_ε2_from_800_to_2500_nm": 39}, "ground_state": {"method": "r²SCAN", "program": "dft", "energy_above_hull_meV_per_atom": 0, "magnetic_order": "none"}, "notes_on_the_results": {"notes": ["The free electrons' plasma energy is 3.25 eV (3.4 across c and 3.1 along c). With the transitions between bands, the lowest plasmon lies at 11.32 eV, where the mean ε₁ rises through zero and ε₂, with the free electrons' part, is 0.18.", "Up to 8 eV, the mean ε₂ of the transitions between bands has a local peak of 13 at 2.5 eV. It is already over 1 at 0.3 eV, the lowest energy that is looked at, so no onset is given. A clear window, in which it stays under 1 just above the plasmon, is looked for only where the plasmon lies under 5 eV.", "Between 0.5 and 5 eV, a small sphere of it in water absorbs with its most prominent peak at 1.95 eV, where its cross-section for each volume is 23 μm² per μm³ and ε is −3.5 + 8.3i for the polarisation that absorbs most. By 5 eV that cross-section has risen further, to 85. The sphere's plasmon needs ε₁ near −3.5 and a small ε₂."]}, "run_times": {"this_property": ["r²SCAN single point with independent-particle optics (12 atoms, 245 k-points, 106 empty bands): 9.8 min on 4 vCPUs (AMD EPYC)."]}}